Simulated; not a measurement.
{"formula": "Sc2HfRh4Zn", "space_group": "R-3m", "property": "orbital make-up of the electronic states", "method": {"name": "r²SCAN, with Löwdin's projections of the states", "program": "our DFT code", "known_error": "In our tests on 61 crystals, our DFT code and VASP agreed within 0.05 eV on a centre and 1 point on a share nine times in ten, but another choice of orbitals often changes a share by 10 to 60% of itself, and typically moves a centre by 0.1 eV, or by 0.3 for an early metal's d and 0.7 for a metal's p."}, "notes": ["Our DFT code projects the states on free atoms' orbitals, made orthogonal by Löwdin's method, and our own script averages over energy, so counts and shares are approximate.", "A shell's centre is the mean energy of the middle 80% of its filled states, over all its element's atoms, and its marks are the means around their 10% and 90% points. Its count includes its share of the bonds, so a formally empty shell has one too.", "In our tests against measurement (in arXiv:1505.05245 and arXiv:2007.11150), r²SCAN put the d states of Zn and Cd 1.6 to 3.2 eV too high.", "Energies are from the Fermi level, and states are counted down to −12 eV, or −17 for Sc 3d, Hf 5d and Zn 3d. A shell may have gaps between its marks, so its centre is a mean and needn't be a level. Weight in a distant band can pull a mark far out, and the centre too.", "Densities of states are of both spins, and are converged to about 5%, except beside narrow peaks and in dips. Those at the Fermi level are averaged over about 0.1 eV, so beside a steep edge they take in its tail.", "The rest of the states lies in shells that aren't named, such as most elements' outer s, or in no orbital, as between the atoms. Most metals' empty p shells aren't projected on, so their neighbours' counts and shares take in part of that weight.", "The d shell of Sc is wide enough to take in part of the neighbours' states, so its weight in the filled states and at the Fermi level can be too high.", "These states are calculated without spin–orbit coupling, which would split Hf 5d."], "values": {"filled_shells": {"Sc 3d": {"electrons_per_atom": 1.8, "centre_eV": -2.87, "lower_mark_eV": -5.0, "upper_mark_eV": -0.7}, "Hf 5d": {"electrons_per_atom": 2.8, "centre_eV": -3.41, "lower_mark_eV": -4.7, "upper_mark_eV": -1.1}, "Rh 4d": {"electrons_per_atom": 8.4, "centre_eV": -3.05, "lower_mark_eV": -4.5, "upper_mark_eV": -1.8}, "Zn 3d": {"electrons_per_atom": 10.0, "centre_eV": -7.23, "lower_mark_eV": -7.3, "upper_mark_eV": -7.0}}, "states_at_the_fermi_level_per_eV_per_atom": 0.23, "mean_states_per_eV_per_atom_in_ranges_from_the_fermi_level": {"−1.5 to 0 eV": 0.36, "−0.3 to 0 eV": 0.22, "0 to 0.3 eV": 0.33, "0 to 1.5 eV": 0.66}, "shares_at_the_fermi_level_percent": {"Rh 4d": 32, "Sc 3d": 25, "Hf 5d": 15, "the rest": 28}, "states_at_the_fermi_level_per_eV_per_atom_of_its_element": {"Sc 3d": 0.23, "Hf 5d": 0.28, "Rh 4d": 0.14, "Zn 3d": 0.005}}, "structure": {"cell": {"a": 4.475, "c": 21.9}, "sites": [["Sc", "6c", 0, 0, 0.243], ["Hf", "3a", 0, 0, 0], ["Rh", "6c", 0, 0, 0.1226], ["Rh", "6c", 0, 0, 0.3742], ["Zn", "3b", 0, 0, 0.5]], "relaxed_in": "r²SCAN", "starting_structure": "a calculated one from the Alexandria database"}, "ground_state": {"method": "r²SCAN", "program": "our DFT code", "energy_above_hull_meV_per_atom": 21, "magnetic_order": "none"}, "notes_on_the_results": {"notes": ["Within 1.5 eV of the Fermi level the density of states, per eV and atom and averaged over about 0.1 eV, is highest (0.93) at the upper end of that range. Within 1.5 eV of the Fermi level it is lowest (0.21) at −0.05 eV."]}, "run_times": {"this_property": ["Our DFT code, r²SCAN single point with density of states (8 atoms, 9×9×9 k-mesh, 17×17×17 k-mesh for the density of states): 32 s on 16 vCPUs (AMD EPYC)."]}}